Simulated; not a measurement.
{"formula": "C9H6CoN6O2", "space_group": "C2/m", "property": "surface energy and band edges", "of": {"face": "(2 0 -1)", "termination": "2 N (out of 3 N), with 2 C (out of 3 C) at 0.95 Å, 2 H at 1.21 Å, N at 1.58 Å, C (out of 3 C) at 2.54 Å, 2 H at 2.69 Å, N at 2.80 Å, 2 C at 2.98 Å, N (out of 3 N) at 3.46 Å and 2 C at 3.81 Å beneath it as cut"}, "method": {"name": "r²SCAN+rVV10 on a slab", "program": "dft"}, "notes": ["The cut isn't flat, but goes round some atoms.", "The cut breaks 5.6 Co–N (2.12 Å) bonds per nm², for the two new faces together.", "The slab is bare and stoichiometric. A learned potential (PET-OMat) chose its cut and starting positions, from which r²SCAN+rVV10 relaxed it.", "The remaining notes are on the crystal's structure and ground state.", "r²SCAN makes azides too stable beside N₂. So an azide can seem stable though the real one would release energy by giving off N₂.", "Without a U, the gap in r²SCAN+rVV10 of a compound with moments on an open d shell can be several times too narrow.", "r²SCAN+rVV10 can choose the wrong magnetic order, or give one to a crystal that really has none."], "caution": "Some of these results are doubtful; see the notes after them.", "structure": {"cell": {"a": 14.228, "b": 7.04, "c": 11.25, "beta": 117.32}, "sites": [["Co", "4e", 0.25, 0.25, 0], ["C", "4i", 0.1247, 0, 0.3659], ["C", "4i", 0.1312, 0, 0.6169], ["C", "4i", 0.1443, 0, 0.7567], ["C", "8j", 0.1238, 0.1719, 0.4267], ["C", "8j", 0.1272, 0.1705, 0.5517], ["C", "8j", 0.1454, 0.1535, 0.1788], ["O", "8j", 0.151, 0.1596, 0.811], ["N", "4i", 0.1324, 0, 0.244], ["N", "4i", 0.3393, 0, 0.0259], ["N", "4i", 0.4301, 0, 0.1082], ["N", "4i", 0.4827, 0, 0.8114], ["N", "8j", 0.1646, 0.0976, 0.0814], ["H", "8j", 0.12, 0.3055, 0.3773], ["H", "8j", 0.1272, 0.3027, 0.6012], ["H", "8j", 0.1389, 0.2993, 0.2028]], "relaxed_in": "r²SCAN+rVV10", "starting_structure": "a measured one from the Crystallography Open Database", "slab": {"atoms": 96, "thickness_A": 14.0, "surface_cell": {"a": 7.04, "b": 10.78, "gamma": 70.9}}}, "values": {"surface_energy_J_per_m2": null, "ionisation_energy_eV": null, "electron_affinity_eV": null}, "ground_state": {"method": "r²SCAN+rVV10", "program": "dft", "energy_above_hull_meV_per_atom": 270, "magnetic_order": "ferromagnetic", "kind_of_order_is_decided_in_this_method": false}, "notes_on_the_results": {"notes": ["More than 3.5 Å below the face, neighbouring atoms move 0.9 Å against each other as the slab relaxes, so it may no longer be a piece of this crystal. So its figures are unreliable, and none is given as a value.", "The remaining notes are on the crystal's structure and ground state.", "The magnetic order is undecided, since the lowest states are too close to rank with confidence."], "on_the_method": {"known_error": "None applies, since it gives no value."}}, "run_times": {"this_property": ["The learned potential PET-OMat, first guess at the structure, which DFT may not use (48 atoms): 19 s on 4 vCPUs (Intel Xeon).", "The learned potential PET-OMat, screening and relaxations of candidate slabs, 5 runs: from 9 s (at most 96 atoms) to 17 min (at most 200 atoms, 9 faces) on 16 vCPUs, summing to 36 min.", "r²SCAN+rVV10 relaxation in a fixed cell, 5 runs (spin-polarised, cell with vacuum): from 2.1 min (96 atoms, 6 k-points, 16 steps) to 4.6 min (240 atoms, 3 k-points, 10 steps) on 16 vCPUs (AMD EPYC), summing to 15 min.", "r²SCAN+rVV10 single point, 10 runs (spin-polarised): from 12 s (48 atoms, 24 k-points) to 3.8 min (240 atoms, 3 k-points, cell with vacuum) on 16 vCPUs, summing to 12 min.", "r²SCAN+rVV10 single point with band energies, 3 runs (spin-polarised): from 10 s (48 atoms, 15 k-points, bands at 1 k-point) to 4.9 min (240 atoms, 3 k-points, bands at 9 k-points, cell with vacuum) on 16 vCPUs (AMD EPYC), summing to 7.1 min.", "HSE06 single point with band energies (48 atoms, 15 k-points, bands at 2 k-points, spin-polarised): 83 s on 16 vCPUs (AMD EPYC).", "HSE06 single point, 2 runs (spin-polarised, cell with vacuum): 2.6 min (96 atoms, 4 k-points) and 4.8 min (144 atoms, 2 k-points) on 16 vCPUs (AMD EPYC).", "Together these used 21 vCPU-hours.", "These runs were for 3 cuts of its faces together."]}}